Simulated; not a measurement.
{"formula": "Hf5CrSb2", "space_group": "I4/mcm", "property": "magnetic ground state among collinear orders", "method": {"name": "r²SCAN", "program": "dft", "known_error": "On metals of V to Ni other than oxides and halides in our tests, it told rightly whether a magnet has a net moment or is an antiferromagnet in 82 of 96, made strong magnets' net moments 14% too large on average, and gave moments to 13 of 22 that have no magnetic order. Its competing phases and elements may have used any of our builds. Put on one zero, their energies agreed within 0.13 meV per atom in nine of ten, but about one magnetic run in fifty ended in another state."}, "notes": ["The moments are spins alone, and a site's is that within a sphere whose radius is about 0.4 of its atom's shortest bond.", "A label such as Hf1 counts that element's sites, in the structure's order.", "The values with spin–orbit coupling rest on a further run, with no atom moved and the spins started along c. All the others leave it out.", "r²SCAN puts the magnetic metals Cr, Fe and Co too low in energy beside many of their compounds, so one that has been made can seem unstable, most of all where that element is among its competing phases.", "Plain r²SCAN's moments in the antiferromagnetic metals that we tested were about right where the measured ones are large, but 1 to 2 μB too high where those are about 2 μB or less. Plain r²SCAN also gives moments, small or large, to many metals that have no magnetic order."], "caution": "Some of these results are doubtful; see the notes after them.", "values": {"magnetic_order": "antiferromagnetic", "kind_of_order_is_decided_in_this_method": true, "net_moment_μB_per_formula_unit": 0.0, "site_moments_μB": {"Hf1": [0.05, -0.05], "Cr": [2.36, -2.36]}, "with_spin_orbit": {"sizes_of_spin_moments_μB": {"Cr": 2.35}}, "without_it_on_the_same_k_points": {"sizes_of_spin_moments_μB": {"Cr": 2.35}}, "list_of_orders": [{"order": "the ground state's order (spins opposed in all of the Cr–Cr pairs at 2.80 Å and none at 7.73 Å)", "energy_meV_per_magnetic_atom": -1.5}, {"order": "spins opposed in all of the Cr–Cr pairs at 2.80 Å and all at 7.73 Å", "energy_meV_per_magnetic_atom": -0.7}, {"order": "parallel spins (1.8 μB on Cr)", "energy_meV_per_magnetic_atom": 0}, {"order": "spins opposed in half of the Cr–Cr pairs at 2.80 Å and half at 7.73 Å (1.8 μB on Cr)", "energy_meV_per_magnetic_atom": 6.5}]}, "structure": {"cell": {"a": 10.969, "c": 5.541}, "sites": [["Hf", "4b", 0, 0.5, 0.25], ["Hf", "16k", 0.0742, 0.2075, 0], ["Cr", "4a", 0, 0, 0.25], ["Sb", "8h", 0.1628, 0.6628, 0]], "relaxed_in": "r²SCAN", "starting_structure": "a calculated one, made by putting other elements into a structure from the Materials Project or the Crystallography Open Database and relaxing it with the learned potential PET-OMat"}, "ground_state": {"method": "r²SCAN", "program": "dft", "energy_above_hull_meV_per_atom": 16}, "notes_on_the_results": {"notes": ["By their coarse meshes of k-points, the list's energies can be several meV off.", "Spins are opposed in all of the Cr–Cr pairs at 2.77 Å. The spins form alternating (001) layers, 2.8 Å apart.", "This is the lowest state found from 15 collinear starts. The list's distances and energies, per Cr, are from rougher runs with fewer k-points, on the structure relaxed from parallel spins. With the two compared states relaxed and with the full k-points, this state lies 43 meV per Cr below parallel spins. The list leaves out further states, from +7.6 up.", "This order ends lower than in the list, after a relaxation that strains the crystal by up to 1.1% and shifts atoms by up to 0.06 Å."]}}